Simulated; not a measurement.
{"material": "amorphous Zr₇₇Nb₂₃ oxide", "nominal_atomic_percent": {"Nb": 7.38, "O": 67.9, "Zr": 24.72}, "how_its_cells_were_made": "The learned potential PET-MAD-S 1.6 cooled 6 melts of about 102 atoms (starting temperature 3500 to 4100 K) at 77 to 91 K/ps, with its pressure corrected to DFT's, to 45% of their starting temperature, and then to 300 K in a few ps. VASP, in r²SCAN+rVV10 without spin, then relaxed each glass's atoms and volume at 0 K. Springs kept the hot anions from pairing. So fast a quench leaves more disorder than a real glass has, and the composition may really crystallise or unmix.", "cell": "Number 3 of 6. One cell's values scatter about the glass's.", "atoms_in_the_cell": {"Nb": 6, "O": 65, "Zr": 25}, "structure": {"method": "A learned potential's quench, last relaxed in r²SCAN+rVV10 by our DFT code.", "cubic_cell_side_angstrom": 10.675, "positions_angstrom": {"Nb": [[10.08, 9.72, 8.24], [5.56, 10.61, 3.11], [2.42, 2.31, 8.07], [1.61, 3.64, 0.36], [9.25, 8.68, 3.71], [9.06, 5.57, 5.54]], "O": [[0.35, 10.39, 6.79], [3.12, 3.64, 9.62], [6.53, 1.49, 10.04], [2.54, 8.4, 4.89], [4.08, 0.14, 10.58], [6.98, 0.75, 4.09], [0.45, 3.05, 1.79], [5.76, 3.35, 6.28], [5.8, 0.35, 7.29], [2.57, 8.96, 0.72], [3.03, 3.9, 7.05], [10.56, 6.05, 1.88], [10.46, 7.94, 7.82], [2.29, 5.53, 5.06], [7.98, 5.64, 1.21], [0.46, 8.49, 3.03], [10.67, 5.26, 6.67], [9.62, 10.48, 4.1], [10.03, 7.2, 4.78], [5.76, 3.89, 3.83], [1.32, 0.36, 2.0], [8.31, 9.48, 7.42], [0.59, 2.81, 7.48], [1.12, 1.96, 9.84], [5.26, 9.71, 4.86], [6.01, 9.19, 9.61], [7.69, 8.62, 4.69], [8.63, 3.79, 5.74], [8.9, 3.46, 0.25], [3.06, 3.35, 4.32], [5.85, 4.07, 0.97], [8.05, 6.43, 6.77], [9.1, 0.55, 1.22], [8.82, 6.16, 9.42], [8.71, 2.7, 3.19], [6.21, 6.27, 9.17], [8.08, 5.42, 3.7], [2.47, 0.29, 8.49], [4.41, 1.79, 8.6], [0.79, 2.1, 4.24], [7.71, 1.5, 6.37], [8.57, 8.76, 9.9], [2.91, 2.24, 1.04], [2.54, 5.03, 1.06], [4.02, 7.13, 10.18], [8.59, 8.4, 2.01], [6.08, 8.36, 6.91], [0.34, 4.39, 9.8], [4.65, 1.45, 2.67], [2.73, 0.14, 4.17], [0.44, 9.9, 9.8], [5.58, 3.87, 9.13], [0.37, 7.29, 10.33], [4.44, 6.13, 6.86], [2.18, 6.11, 8.92], [9.08, 0.77, 9.08], [3.57, 9.12, 7.16], [10.67, 4.7, 4.1], [2.51, 7.11, 2.46], [4.34, 9.21, 2.55], [5.8, 7.14, 1.6], [8.08, 3.48, 8.47], [6.45, 10.11, 1.49], [5.07, 6.33, 4.3], [2.62, 1.56, 6.33]], "Zr": [[2.24, 10.25, 6.14], [9.77, 2.67, 9.17], [2.29, 9.21, 2.89], [4.53, 7.86, 5.64], [2.56, 1.86, 3.13], [4.8, 2.49, 10.64], [4.53, 10.31, 8.58], [7.26, 2.74, 4.76], [4.18, 5.51, 8.74], [0.23, 6.13, 8.51], [4.36, 4.59, 5.31], [7.32, 4.66, 10.06], [9.42, 4.4, 2.22], [7.08, 10.17, 5.94], [10.09, 1.25, 2.8], [4.94, 8.6, 0.67], [1.98, 0.18, 10.64], [2.19, 6.95, 0.39], [1.25, 3.7, 5.53], [6.26, 5.5, 2.62], [6.43, 2.28, 7.84], [7.37, 7.71, 8.33], [9.27, 7.2, 0.54], [1.1, 6.49, 3.77], [7.79, 10.6, 10.61]]}}, "density": {"method": "The volume that VASP's r²SCAN+rVV10 gave after the learned potential's quench.", "known_error": "It was 4% from the measured density (root mean square) in 45 oxide glasses and dense films.", "g_per_cm3": 5.29}, "thermal_conductivity": {"method": "Calculated by the harmonic theory of Allen and Feldman, in r²SCAN+rVV10 without spin, by our plane-wave PAW DFT code. That relaxed the cell's atoms again at its volume, to 0.003 eV/Å, and found its force constants by perturbation theory, at 500 eV and Γ. They were interpolated to 4×4×4 wavevectors, with the long-ranged forces of the Born charges. A mode's diffusivity sums its couplings to the others by the heat flux, and we gave that sum's delta function a Gaussian's standard deviation of 1.2 meV, which is four spacings of the lower half of the modes. The modes have Bose–Einstein statistics, and the structure is frozen at every temperature. Anharmonicity, the long free paths of sound waves, any electrons' heat and a film's interfaces are left out.", "known_error": "It usually reads low, and it failed its check on films. For about 55 bulk oxide glasses at room temperature, it gave a median 0.8 of the measured value, and 0.65 to 1.1 for eight in ten. About a quarter of those were measured as diffusivities, which we multiplied by our own heat capacities. For 19 oxide and nitride films the median was 0.8 too, but that range was 0.5 to 1.6, and it predicted the changes between one laboratory's films no better than assuming none. In–Zn and In–Ga–Zn oxides read 0.45 to 0.75, and no oxide of Hf or Zr could be checked. Other temperatures are nearly unchecked, and the cold values can be much lower still, as Si₃N₄'s was at 100 K.", "at_300_k_w_per_m_k": 1.03, "along_x_y_and_z_at_300_k_w_per_m_k": [0.984, 1.06, 1.05], "by_temperature_w_per_m_k": {"100 K": 0.495, "150 K": 0.703, "200 K": 0.852, "250 K": 0.956, "300 K": 1.03, "400 K": 1.12, "500 K": 1.17, "600 K": 1.2}}, "dielectric_response": {"method": "Perturbation theory in r²SCAN+rVV10 by our DFT code, on a shifted 2×2×2 mesh, with the ions' part from the harmonic modes at Γ. One soft mode can dominate that part in a cell.", "known_error": "These weren't themselves checked against measurements. In 356 oxide cells both constants were a median 2% above those of a method in VASP, whose static constant erred by about 25% against measured oxides. That one was 1.6 to 1.8 times too high for five of nine films with much La or Zr, and only 0.4 to 0.6 of the four highest measured constants, those of Nb₂O₅, SrTa₂O₆, LaLuO₃ and a bismuth borate.", "electronic_dielectric_constant": 4.75, "static_dielectric_constant": 24.6, "mean_born_charges_e": {"Nb": 5.91, "O": -2.59, "Zr": 5.31}}, "run_times": ["r²SCAN+rVV10 relaxation, perturbation theory with a field and Allen–Feldman sums in our DFT code (96 atoms): 588 s on 16 vCPUs (AMD EPYC)."]}